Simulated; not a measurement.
{"formula": "GaRhF6", "space_group": "R-3", "property": "spin–orbit splittings at the band edges", "method": {"name": "r²SCAN with spin–orbit coupling", "program": "dft", "known_error": "In our tests on 11 semiconductors with no atom heavier than tellurium, r²SCAN's split-off energies were typically 5% under the measured ones (in Carrier and Wei, arXiv:cond-mat/0403409), while its gaps are usually too narrow, and its spin splittings have had only one test against measurement (Sakano et al., arXiv:1205.3005)."}, "notes": ["The bands, and so the gap, were made self-consistent with spin–orbit coupling, with no atom moved.", "The crystal has an inversion, which with time reversal keeps every level twofold, so no band's spins are split.", "Coordinates of k are in the reciprocal axes of the conventional cell.", "The remaining notes are on the crystal's structure and ground state.", "In our tests on compounds of Rh, Ir, Pd, Pt or Au with oxygen or a halogen, the gap in r²SCAN was typically 30 to 50% narrower than HSE06's, which may itself be too wide."], "values": {"r²SCAN_gap_without_the_coupling_eV": 2.25, "r²SCAN_gap_with_the_coupling_eV": 2.22, "valence_top_at": "zone-boundary point k = (0, 0.5, 1)", "conduction_bottom_at": "zone-boundary point k = (0, 0.5, 1)", "valence_spin_splitting_meV": 0, "valence_spin_splitting_coefficient_α_eV_Å": 0, "conduction_spin_splitting_meV": 0, "conduction_spin_splitting_coefficient_α_eV_Å": 0}, "structure": {"cell": {"a": 4.899, "c": 13.388}, "sites": [["Ga", "3a", 0, 0, 0], ["Rh", "3b", 0, 0, 0.5], ["F", "18f", 0.009, 0.3591, 0.7478]], "relaxed_in": "r²SCAN", "starting_structure": "a calculated one, made by putting other elements into a structure from the Materials Project or the Crystallography Open Database and relaxing it with the learned potential PET-OMat"}, "ground_state": {"method": "r²SCAN", "program": "dft", "energy_above_hull_meV_per_atom": 25, "magnetic_order": "none"}, "notes_on_the_results": {"notes": ["Without the coupling, neither edge is a threefold level that lies clear of the other bands, so no split-off energy is given."]}, "run_times": {"this_property": ["r²SCAN+SOC single point with band energies (8 atoms, 100 k-points, with a search for the band edges over many further k-points): 6 s on 16 vCPUs (AMD EPYC)."]}}